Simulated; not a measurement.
{"title": "Ligand's removal by adsorbed hydrogen, on bare Mo(110): first HF dissociates at a bond to H; and in this step the two parts join again and leave", "sort": "ligand's removal by adsorbed hydrogen", "process": "Steps of this sort occur in the reducing step of a metal's deposition. These molecules and this surface are one of many combinations that were calculated for comparison, and need not be a working process.", "equation": "F* + H* → HF", "notation": "A star marks what is bound to the surface.", "surface": "bare Mo(110), carrying the product of HF → F* + H*", "molecules": ["HF, hydrogen fluoride"], "series": [{"series": "on several surfaces: first HF dissociates at a bond to H; and in this step the two parts join again and leave", "what_changes": "the surface", "here": "bare Mo(110)"}, {"series": "on bare Mo(110): first HL dissociates at a bond to H; and in this step the two parts join again and leave", "what_changes": "the ligand L", "here": "F"}], "method": {"slab": "The slab was cut from the bulk crystal, with 4 atomic layers. The lowest 2 are held at the bulk's places. The cell has r²SCAN+rVV10's own lattice constants. For this record DFT relaxed all but the 32 held atoms of the slab's 66 (Mo₆₄HF), in a periodic cell of 10.89 by 10.89 Å at 109° (1.12 nm²) that is 22.5 Å high.", "dft": "Plane-wave PAW DFT in our DFT code, with a cutoff of 570 eV (around which the plane waves fade out), a 3×3 mesh of k-points centred on Γ, Gaussian smearing of 0.2 eV and a dipole correction. Each gas is one molecule in a box, at the same cutoff. Structures were converged on r²SCAN+rVV10's own forces, to 0.03 eV/Å unless a doubt says otherwise, by our optimiser, in which a learned potential only chooses the next point. Each energy is then a single point with a search for lower electronic states, magnetic ones included. The values in rev-vdW-DF2 and RPBE are such single points on r²SCAN+rVV10's structures, and not those methods' own minima or saddles. RPBE has no dispersion term, so can put a state that dispersion binds, as it does a large adsorbed molecule, far too high.", "search": "Paths were searched with the potential PET-MAD (PET-MAD-S 1.6, learned from r²SCAN without spin), with D3(BJ) added. From 1 choice of reacting atoms it relaxed 160 poses with the bonds half made, tried to climb from 2 of them to saddles, and drove the bonds from 20 other starts, and found 20 paths, repeats included. A second learned potential made 123 further searches for saddles. The path that is given began as the second potential's proposal. 3 of the lowest paths were then tried in DFT. The record gives one that runs downhill from the gas if there is one, and otherwise the lowest, preferring those without side reactions. Each saddle has a negative curvature in DFT, and was followed down on both sides. A lower path, or another reaction altogether, may exist.", "zero_point_terms": "They are harmonic, from the vibrations of 7 atoms at and around the reacting bonds, with all the others held. Each is for r²SCAN+rVV10's own states, and needn't suit a method whose value is between others.", "warnings": "The optimiser's points go through the program's interface for dynamics, which can warn of a trajectory's energy whenever the search jumps to an unrelated structure. A real change of electronic state at a given structure shows against its single point, and is then listed as a doubt."}, "known_errors": ["Too few measurements were found to check this sort of step. Against the barrier to H₂'s desorption from Cu(111), derived from experiments, r²SCAN+rVV10 was 0.10 eV too high (11% of its size). On the same structures the error was 0.01 eV (1%) in rev-vdW-DF2, 0.01 eV (1%) in RPBE.", "In 97 random steps of this kind, searched with one potential, a second search with twice the tries found a path more than 0.1 eV lower, or one with no barrier, in 16, where barriers averaged 0.9 eV. Three slower ones hadn't ended, and neither search can find a mechanism that wasn't among its routes.", "On our structures, mostly of non-metals, VASP's single points repeated 133 of r²SCAN+rVV10's barriers to 0.008 eV on average (1% of their mean size), and 159 reaction energies to 0.012 eV (1%). A finer k-mesh moved such values by under 0.01 eV on average (under 1%), and by 0.17 eV at most.", "Energies are electronic ones, extrapolated to no smearing, with no zero-point, thermal or entropy terms and no spin–orbit coupling. They hold for this slab and coverage, and the slab's size wasn't varied for this case."], "reacting_bonds": {"site_and_mechanism": "from neighbouring sites", "bonds_to_form": ["H66–F65"], "bonds_free_to_break_or_stay": ["H66–Mo52", "H66–Mo63", "H66–Mo64", "F65–Mo49", "F65–Mo52", "F65–Mo53"]}, "outcome": "One saddle was found on the path. The path's largest rise is from the surface before the step to the products apart.", "values": [{"quantity": "barrier", "definition": "The energy of the saddle less that of the surface before the step.", "eV": {"r²SCAN+rVV10": 2.0, "rev-vdW-DF2": 1.79, "RPBE": 1.62}, "agreement": "The slab's 2 methods with dispersion span 0.21 eV, or 10% of r²SCAN+rVV10's value.", "zero_point_term_to_add_eV": {"r²SCAN+rVV10": -0.08}}, {"quantity": "reverse barrier", "definition": "The energy of the saddle less that of the path's end.", "eV": {"r²SCAN+rVV10": 0.12, "rev-vdW-DF2": 0.1, "RPBE": 0.16}, "agreement": "The slab's 2 methods with dispersion span 0.02 eV, or 17% of r²SCAN+rVV10's value.", "zero_point_term_to_add_eV": {"r²SCAN+rVV10": -0.13}}, {"quantity": "largest rise", "definition": "Each method's own largest rise from one state to a later one, between the reactants and the products, among the states that it calculated. In r²SCAN+rVV10 it's from the surface before the step to the products apart.", "eV": {"r²SCAN+rVV10": 2.3, "rev-vdW-DF2": 2.0, "RPBE": 1.62}, "agreement": "The slab's 2 methods with dispersion span 0.30 eV, or 13% of r²SCAN+rVV10's value.", "zero_point_term_to_add_eV": {"r²SCAN+rVV10": 0.03}}, {"quantity": "reaction energy", "definition": "The energy of the products apart less that of the surface before the step. It's negative where the step releases energy. The surface after was relaxed from this path's end, and may not be in its lowest form.", "eV": {"r²SCAN+rVV10": 2.3, "rev-vdW-DF2": 2.0, "RPBE": 1.49}, "agreement": "The slab's 2 methods with dispersion agree on the sign, and span 0.30 eV, or 13% of r²SCAN+rVV10's value. RPBE, without dispersion, has the same sign as r²SCAN+rVV10.", "zero_point_term_to_add_eV": {"r²SCAN+rVV10": 0.03}}, {"quantity": "reaction energy before anything leaves", "definition": "The energy of the path's end less that of the surface before the step.", "eV": {"r²SCAN+rVV10": 1.89, "rev-vdW-DF2": 1.69, "RPBE": 1.46}, "agreement": "The slab's 2 methods with dispersion agree on the sign, and span 0.20 eV, or 11% of r²SCAN+rVV10's value. RPBE, without dispersion, has the same sign as r²SCAN+rVV10.", "zero_point_term_to_add_eV": {"r²SCAN+rVV10": 0.05}}, {"quantity": "desorption energy of what leaves", "definition": "The energy of the products apart less that of the path's end. It includes the surface's relaxation afterwards, and no barrier to it was searched for.", "eV": {"r²SCAN+rVV10": 0.41, "rev-vdW-DF2": 0.31, "RPBE": 0.03}, "agreement": "The slab's 2 methods with dispersion agree on the sign, and span 0.10 eV, or 24% of r²SCAN+rVV10's value.", "zero_point_term_to_add_eV": {"r²SCAN+rVV10": -0.02}}], "rate_constants": {"about": "log₁₀ of rates in s⁻¹ over one saddle at one site, by harmonic transition-state theory. Each takes its method's energies, and r²SCAN+rVV10's quantum vibrations of the atoms that the zero-point terms cover, with those under 50 cm⁻¹ raised to that. The spread is that of the methods with dispersion. It isn't the whole error, since tunnelling, other paths, anharmonic motion and the other atoms' entropy are left out. None is given where a barrier is too low for the theory, or from a molecule that the method binds by under 3kT. They haven't been checked against measurements, and aren't rates of growth or etching.", "tables": [{"of": "From the surface before the step over the saddle. The products lie above this saddle, so the whole step can be far slower.", "rates": [{"celsius": 100, "log10_per_second": {"r²SCAN+rVV10": -12.8, "rev-vdW-DF2": -9.8, "RPBE": -7.6}, "spread_in_decades": 3.0}, {"celsius": 200, "log10_per_second": {"r²SCAN+rVV10": -7.1, "rev-vdW-DF2": -4.8, "RPBE": -3.0}, "spread_in_decades": 2.3}, {"celsius": 300, "log10_per_second": {"r²SCAN+rVV10": -3.5, "rev-vdW-DF2": -1.5, "RPBE": -0.1}, "spread_in_decades": 2.0}, {"celsius": 400, "log10_per_second": {"r²SCAN+rVV10": -0.9, "rev-vdW-DF2": 0.8, "RPBE": 2.0}, "spread_in_decades": 1.7}]}]}, "notes": ["A separate search over sites and conformers found no product of this equation alone that lies more than 0.05 eV below this path's."], "states": {"about": "All of these are r²SCAN+rVV10's, unless a key names another method. An atom's number is its place in the cell, and a bonded neighbour is any atom within about 1.3 times the sum of the covalent radii, which at a saddle can be a mere contact. Energies count from the surface before the step, with any arriving gas far away. An imaginary wavenumber is from DFT's curvature along a direction that the optimiser's model gave, so its size is a lower limit. Stiff vibrations are the harmonic ones above 1300 cm⁻¹, of the atoms around the reacting bonds alone. Where a molecule has no bound empty level, its LUMO is a state of its box. A d band's centre is taken from 10 eV below the Fermi level to 5 eV above. The dipole is the whole cell's, and is positive where its positive end is on top.", "in_order": [{"state": "the surface before the step", "is": "a minimum", "energy_eV": 0.0, "lengths_Å": {"H66–F65": 3.2, "H66–Mo52": 2.03, "H66–Mo63": 2.03, "H66–Mo64": 1.93, "F65–Mo49": 2.13, "F65–Mo52": 2.32, "F65–Mo53": 2.27}, "bonded_neighbours_Å": {"Mo49": "F65 2.13, 10 Mo at 2.62 to 3.16", "Mo52": "H66 2.03, F65 2.32, 10 Mo at 2.66 to 3.16", "Mo53": "F65 2.27, 10 Mo at 2.65 to 3.16", "Mo63": "H66 2.03, 10 Mo at 2.66 to 3.14", "Mo64": "H66 1.93, 10 Mo at 2.63 to 3.16", "F65": "Mo49 2.13, Mo53 2.27, Mo52 2.32", "H66": "Mo64 1.93, Mo63 2.03, Mo52 2.03"}, "bader_charges_e": {"Mo49": 0.21, "Mo52": 0.28, "Mo53": 0.14, "Mo63": 0.1, "Mo64": 0.12, "F65": -0.75, "H66": -0.49}, "work_function_eV": 4.74, "d_band_centres_from_the_fermi_level_eV": {"Mo49": -0.35, "Mo52": -0.49, "Mo53": -0.4, "Mo63": -0.45, "Mo64": -0.43}, "dipole_e_Å": 0.07}, {"state": "the path's start", "is": "a minimum", "energy_eV": 0.03, "lengths_Å": {"H66–F65": 2.74, "H66–Mo52": 1.91, "H66–Mo63": 3.63, "H66–Mo64": 2.02, "F65–Mo49": 2.14, "F65–Mo52": 4.31, "F65–Mo53": 4.29}, "other_bonds_since_the_reactants": "Mo49–H66, Mo50–F65 and Mo61–F65 formed"}, {"state": "the saddle", "is": "a saddle", "energy_eV": 2.0, "lengths_Å": {"H66–F65": 1.16, "H66–Mo52": 2.38, "H66–Mo63": 4.05, "H66–Mo64": 2.35, "F65–Mo49": 2.2, "F65–Mo52": 3.24, "F65–Mo53": 3.71}, "angles_deg": {"Mo52–H66–F65": 128, "Mo63–H66–F65": 166, "Mo64–H66–F65": 153, "Mo49–F65–H66": 71, "Mo52–F65–H66": 35, "Mo53–F65–H66": 88}, "imaginary_wavenumber_per_cm": 1004, "bonded_neighbours_Å": {"Mo49": "H66 2.12, F65 2.20, 10 Mo at 2.71 to 3.17", "Mo52": "10 Mo at 2.62 to 3.18", "Mo53": "10 Mo at 2.63 to 3.18", "Mo63": "10 Mo at 2.65 to 3.13", "Mo64": "10 Mo at 2.66 to 3.17", "F65": "H66 1.16, Mo49 2.20", "H66": "F65 1.16, Mo49 2.12"}, "bader_charges_e": {"Mo49": 0.24, "Mo52": 0.01, "Mo53": -0.05, "Mo63": -0.05, "Mo64": -0.03, "F65": -0.7, "H66": 0.22}, "work_function_eV": 4.9, "dipole_e_Å": -0.03}, {"state": "the path's end", "is": "a minimum", "energy_eV": 1.89, "lengths_Å": {"H66–F65": 0.96, "H66–Mo52": 3.1, "H66–Mo63": 4.65, "H66–Mo64": 2.92, "F65–Mo49": 2.39, "F65–Mo52": 3.54, "F65–Mo53": 3.79}, "stiff_vibrations_per_cm": [3267], "bonded_neighbours_Å": {"Mo49": "F65 2.39, 10 Mo at 2.69 to 3.17", "Mo52": "10 Mo at 2.63 to 3.17", "Mo53": "10 Mo at 2.64 to 3.17", "Mo63": "10 Mo at 2.65 to 3.14", "Mo64": "10 Mo at 2.65 to 3.17", "F65": "H66 0.96, Mo49 2.39", "H66": "F65 0.96"}, "bader_charges_e": {"Mo49": 0.11, "Mo52": -0.07, "Mo53": -0.06, "Mo63": -0.06, "Mo64": -0.13, "F65": -0.77, "H66": 0.66}, "work_function_eV": 4.72, "dipole_e_Å": 0.09}, {"state": "the surface after the step", "is": "a minimum", "bonded_neighbours_Å": {"Mo49": "10 Mo at 2.65 to 3.14", "Mo52": "10 Mo at 2.65 to 3.14", "Mo53": "10 Mo at 2.65 to 3.14", "Mo63": "10 Mo at 2.65 to 3.14", "Mo64": "10 Mo at 2.65 to 3.14"}, "bader_charges_e": {"Mo49": -0.07, "Mo52": -0.07, "Mo53": -0.07, "Mo63": -0.07, "Mo64": -0.07}, "work_function_eV": 4.74, "dipole_e_Å": 0.08}, {"state": "the leaving gas", "is": "a molecule of HF", "lengths_Å": {"H66–F65": 0.92}, "stiff_vibrations_per_cm": [4093], "bonded_neighbours_Å": {"F65": "H66 0.92", "H66": "F65 0.92"}, "bader_charges_e": {"F65": -0.72, "H66": 0.72}, "homo_lumo_gap_eV": {"r²SCAN+rVV10": 9.74}}]}, "structures": {"about": "Positions in Å of the reacting groups and the atoms that hold them, with the vacuum along +z. The slab is periodic in its plane, so two bonded atoms may be printed a cell apart. The minima and saddles are r²SCAN+rVV10's.", "the path's start": "Mo49 3.70 5.11 12.63; Mo50 2.69 7.72 12.62; Mo52 4.54 2.56 12.60; Mo53 6.33 5.14 12.58; Mo61 0.83 5.18 12.62; Mo63 2.73 0.00 12.58; Mo64 1.79 2.56 12.59; F65 2.41 6.00 14.08; H66 3.24 3.42 13.71", "the saddle": "Mo49 3.62 5.15 12.66; Mo50 2.73 7.70 12.57; Mo52 4.51 2.54 12.58; Mo53 6.35 5.13 12.57; Mo61 0.88 5.14 12.58; Mo63 2.72 -0.01 12.59; Mo64 1.82 2.54 12.60; F65 3.43 4.64 14.79; H66 3.15 3.71 14.15", "the path's end": "Mo49 3.63 5.14 12.64; Mo50 2.72 7.71 12.57; Mo52 4.53 2.55 12.58; Mo53 6.36 5.14 12.57; Mo61 0.89 5.12 12.58; Mo63 2.72 0.00 12.59; Mo64 1.81 2.55 12.59; F65 3.47 4.88 15.02; H66 2.97 4.10 14.77"}, "run_times": ["search for the lowest product with the learned potential PET-MAD and D3(BJ), 2 runs (66 atoms): 94 to 151 s each on 16 vCPUs (Intel Xeon).", "first guesses at the step's saddles with the learned potential PET-MAD and D3(BJ), 2 runs (66 atoms): 125 to 187 s each on 16 vCPUs (AMD EPYC, Intel Xeon).", "relaxations with a learned potential, and not DFT, 2 runs (64 to 66 atoms): 6 to 44 s each on one shared H100.", "checks of the proposed structures with the learned potential PET-MAD and D3(BJ), 3 runs (66 atoms): 14 to 31 s each on 8 vCPUs (AMD EPYC).", "r²SCAN+rVV10 relaxation in our DFT code, with the learned potential PET-MAD choosing the steps, 9 runs (64 to 66 atoms): 92 to 182 s each on 16 vCPUs (AMD EPYC).", "r²SCAN+rVV10 single point in our DFT code, with a search for lower electronic states, 12 runs (64 to 66 atoms): 425 to 844 s each on 16 vCPUs (AMD EPYC).", "r²SCAN+rVV10 relaxation of a molecule in our DFT code, with the learned potential PET-MAD choosing the steps, 2 runs (2 atoms): 13 to 18 s each on 8 vCPUs (AMD EPYC).", "r²SCAN+rVV10 single point of a molecule in our DFT code, with a search for lower electronic states, 2 runs (2 atoms): 13 to 26 s each on 8 vCPUs (AMD EPYC).", "search for the step's paths with the learned potential PET-MAD and D3(BJ) (66 atoms): 556 s on 16 vCPUs (AMD EPYC).", "searches for saddles and their ends with a learned potential, and not DFT, 3 runs (66 atoms): 3 to 176 s each on one shared H100.", "turning groups about their bonds, with no energies: 3 s on 4 vCPUs (AMD EPYC).", "r²SCAN+rVV10 search for saddles and their ends in our DFT code, with the learned potential PET-MAD choosing the steps (66 atoms): 2,061 s on 16 vCPUs (AMD EPYC).", "rev-vdW-DF2 single point of a molecule in our DFT code, with a search for lower electronic states (2 atoms): 11 s on 8 vCPUs (AMD EPYC).", "RPBE single point of a molecule in our DFT code, with a search for lower electronic states (2 atoms): 7 s on 8 vCPUs (AMD EPYC).", "rev-vdW-DF2 single point in our DFT code, with a search for lower electronic states (66 atoms): 394 s on 16 vCPUs (AMD EPYC).", "RPBE single point in our DFT code, with a search for lower electronic states (66 atoms): 327 s on 16 vCPUs (AMD EPYC).", "rev-vdW-DF2 single points on 3 structures in our DFT code, with a search for lower electronic states (66 atoms): 877 s on 16 vCPUs (AMD EPYC).", "RPBE single points on 3 structures in our DFT code, with a search for lower electronic states (66 atoms): 845 s on 16 vCPUs (AMD EPYC).", "r²SCAN+rVV10 force constants by finite differences in our DFT code, 4 runs (64 to 66 atoms): 904 to 1,778 s each on 16 vCPUs (AMD EPYC).", "r²SCAN+rVV10 force constants by finite differences in our DFT code (2 atoms): 26 s on 8 vCPUs (AMD EPYC)."]}